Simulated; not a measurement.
{"film": "amorphous GeS₂", "guest": "Ta", "charge": "+1", "method": "Plane-wave PAW DFT in our DFT code, at Γ, in fixed periodic cells with one added atom of the guest. Many starts were proposed by a learned potential, and r²SCAN found every structure here, with a cutoff of 330 eV, coarse grids and a held total spin. Energies are single points at those structures, with a free spin and the program's search for lower electronic states, in r²SCAN, r²SCAN+rVV10 and PBEsol at 570 eV, and in HSE06 and DD-PBE0 at 510 eV. (The cutoffs are smooth, and the program's warnings quote their upper ends, 10% higher.) Another method may prefer another site, spin or path than r²SCAN's. DD-PBE0 is PBE0 with 1/ε∞ of exact exchange, here 0.23. A full shell with a wide gap was tested for a magnetic state only in r²SCAN. There is no spin–orbit coupling, and no thermal or zero-point term. A cell's highest filled and lowest empty Kohn–Sham levels are given where they lie at the guest, shifted for its images, which can put them outside the gap.", "cells": "The film is modelled by 6 periodic cells, with no surface, which were chosen from 10 for a low energy and a wide gap. First a learned NEP potential quenched them from the melt at a median rate of about 0.5 K/ps under 0.3 GPa, and the learned PET-MAD-S 1.6 annealed those. r²SCAN, in an earlier build of our DFT code, then aged each by keeping whichever of over 100 local disturbances lowered it, and r²SCAN+rVV10 relaxed it to zero stress. This record uses 2 of them. ", "check_against_measurements": "This film and charge haven't been checked. In the method's main check, which it missed, singly charged ions' barriers in SiO₂ and As₂Se₃ were about a quarter too low. Six looser comparisons were from 56% too low to 31% too high, and four disputed or doubtful measurements were missed by factors of 2 to 9.", "known_errors": "Cells' barriers scatter by a median 21% of their mean. A missed chain leaves a barrier too high, and a missed site too low. Searched twice as hard from another seed, 11 barriers under 2.8 eV moved by a mean of 7% (37% at worst). Higher ones are usually too high: 11 moved by a mean of 12% (39% at worst), mostly downwards. The RPA, at r²SCAN's structures, differed from 113 full shells' barriers by a mean of 4%, and VASP's r²SCAN from 14 barriers by 1%. In cells four times as large, 9 barriers at charge +1 moved by a mean of 1.4%, and 3 other saddles weren't found again. Real films have rarer and deeper traps, and other defects, than a few small cells do.", "film_alone": {"atoms_in_a_cell": {"Ge": 34, "S": 68}, "density_g_per_cm3": 2.77, "r²SCAN_permittivity_at_Γ_as_a_median_of_three_cells": {"static": 6.29, "optical": 4.33}, "flaws_summed_over_these_cells": {"Ge with 2 bonds": 3, "Ge with 3 bonds": 2}}, "definitions": "A cell's barrier is the highest top on the lowest chain of hops found that takes the guest from its lowest site to a site at least 10 Å away, and counts from the lowest site. The search, in r²SCAN, pulled the guest from the low sites in many directions, ran elastic bands between some of them, converged the saddles that mattered, and relaxed to both sides of each. The other methods were run only at the first site and r²SCAN's one or two highest tops, so they can miss their own highest. It's that atom's own barrier, with no field and no other defect. The charge is the whole cell's, and the barrier has no correction for its images. The film's strain energy is that of its atoms as they stand, with the guest taken away, over the untouched film. Its lasting change compares the last site with the first, each emptied and relaxed. Two of the film's atoms count as bonded up to 0.33 Å over their covalent radii's sum, unless both are Si, Ge, B or P and they share two or more N, O or C neighbours. A bond is listed as broken or made only if their distance also changes by over 0.5 Å, and a metal's contacts with metals, Si or Ge aren't listed.", "this_charge's_mean_energy_over_the_stablest_at_mid-gap_eV": {"r²SCAN": 0.0, "HSE06": 0.0}, "mean_barrier_eV": {"r²SCAN": 3.65, "r²SCAN+rVV10": 3.63, "PBEsol": 3.34, "HSE06": 3.93, "DD-PBE0": 3.94}, "methods_spread_percent_of_r²SCAN's": 16, "methods_agree_on_the_cells'_order": true, "rates": {"about": "log₁₀ of the rate a second of such a move, from each method's mean barrier, with an assumed prefactor of 10¹³ a second, no field, and the film and the charge unchanged. An error of 0.2 eV is 1.5 powers of ten at 400 °C.", "100 °C": {"r²SCAN": -36.3, "r²SCAN+rVV10": -36.0, "PBEsol": -32.1, "HSE06": -40.1, "DD-PBE0": -40.2, "r²SCAN's_slowest_and_fastest_cells": [-36.9, -35.8]}, "400 °C": {"r²SCAN": -14.3, "r²SCAN+rVV10": -14.2, "PBEsol": -12.0, "HSE06": -16.4, "DD-PBE0": -16.5, "r²SCAN's_slowest_and_fastest_cells": [-14.7, -14.0]}}, "by_cell": {"cell 1": {"search": "624 pulls (211 of them drawing together atoms of the film that had lost a bond) and 21 bands met 436 sites and 45 converged saddles, in 32,437 force calls, of which the last 2,331 gained little or nothing.", "barrier_eV": {"r²SCAN": 3.61, "r²SCAN+rVV10": 3.65, "PBEsol": 3.36, "HSE06": 3.76, "DD-PBE0": 3.78}, "r²SCAN": {"lowest_site": {"film's_bonds_changed": {"broken": {"Ge–S": 3, "S–S": 2}, "made": {"Ge–S": 3}}, "neighbours_Å": "S 2.26, S 2.35, S 2.40, S 2.42, S 2.53", "guest's_Bader_charge_e": 2.16, "cell's_moment_μB": 0, "film's_strain_energy_eV": 5.86, "atoms_within_3.6_Å_of_the_guest_xyz": "S 1.70 -0.58 -1.37; S 0.09 -1.15 2.04; S 0.90 1.85 1.24; S -1.86 1.36 -0.74; S -1.44 -1.88 -0.89; Ge -0.89 2.90 0.49; Ge -0.59 -2.95 0.95; Ge 0.65 -2.71 -1.87"}, "highest_top": {"distance_from_the_lowest_site_Å": 10.0, "film's_bonds_changed_since_then": {"broken": {"Ge–S": 8}, "made": {"Ge–S": 8, "Ge–Ge": 1}}, "neighbours_Å": "S 2.12, S 2.32, S 2.50, S 2.52, S 2.98, Ge 3.04", "guest's_Bader_charge_e": 2.02, "cell's_moment_μB": 0, "lowest_empty_level": {"share_on_the_guest": 0.28}, "film's_strain_energy_eV": 6.19, "atoms_within_3.6_Å_of_the_guest_xyz": "S -0.46 2.05 0.33; S 0.88 0.15 -2.14; S 2.23 -0.43 1.05; S -0.78 -0.90 2.22; S 0.18 -2.94 -0.41; Ge 0.95 -2.37 1.64; Ge 1.06 -2.06 -2.35; S -2.87 -1.22 -1.33"}, "hops": [{"top_eV": 1.88, "neighbours_at_the_top_Å": "S 2.35, S 2.44, S 2.44, S 2.52, S 2.60, Ge 2.69, S 2.75", "next_site_eV": 0.19, "neighbours_there_Å": "S 2.30, S 2.42, S 2.43, S 2.54, S 2.54, S 2.64, Ge 2.96", "guest_moves_Å": 0.9, "film's_largest_move_Å": 2.9, "lesser_sites_passed": 6}, {"top_eV": 2.71, "neighbours_at_the_top_Å": "S 2.15, S 2.26, S 2.37, S 2.66, S 3.25", "next_site_eV": 0.81, "neighbours_there_Å": "S 2.15, S 2.27, S 2.50, S 2.63, S 2.71, S 2.91", "guest_moves_Å": 4.6, "film's_largest_move_Å": 5.7, "lesser_sites_passed": 11}, {"top_eV": 2.43, "neighbours_at_the_top_Å": "S 2.14, S 2.32, S 2.37, S 2.76, S 2.77, S 3.21", "next_site_eV": 0.09, "neighbours_there_Å": "S 2.13, S 2.33, S 2.46, S 2.54, S 2.62", "guest_moves_Å": 3.5, "film's_largest_move_Å": 3.8, "lesser_sites_passed": 9}, {"top_eV": 2.29, "neighbours_at_the_top_Å": "S 2.14, S 2.35, S 2.38, S 2.46, S 3.22", "next_site_eV": 1.27, "neighbours_there_Å": "S 2.13, S 2.32, S 2.39, S 2.65, S 2.78", "guest_moves_Å": 2.1, "film's_largest_move_Å": 0.8}, {"top_eV": 2.08, "neighbours_at_the_top_Å": "S 2.14, S 2.35, S 2.36, S 2.65, S 2.94", "next_site_eV": 0.63, "neighbours_there_Å": "S 2.14, S 2.35, S 2.38, S 2.53, S 2.75", "guest_moves_Å": 1.4, "film's_largest_move_Å": 2.7, "lesser_sites_passed": 1}, {"top_eV": 3.61, "neighbours_at_the_top_Å": "S 2.12, S 2.32, S 2.50, S 2.52, S 2.98, Ge 3.04", "next_site_eV": 1.96, "neighbours_there_Å": "S 2.15, S 2.38, S 2.43, S 2.50, S 2.52", "guest_moves_Å": 4.3, "film's_largest_move_Å": 4.5, "lesser_sites_passed": 2}], "film's_bonds_changed_at_the_end": {"broken": {"Ge–S": 10}, "made": {"Ge–S": 9, "Ge–Ge": 1, "S–S": 1}}, "lasting_change_in_the_film_eV": -0.64}}, "cell 2": {"search": "550 pulls (220 of them drawing together atoms of the film that had lost a bond) and 31 bands met 458 sites and 33 converged saddles, in 33,343 force calls, of which the last 1,621 gained little or nothing.", "barrier_eV": {"r²SCAN": 3.69, "r²SCAN+rVV10": 3.61, "PBEsol": 3.32, "HSE06": 4.09, "DD-PBE0": 4.09}, "r²SCAN": {"lowest_site": {"film's_bonds_changed": {"broken": {"Ge–S": 4, "S–S": 1}, "made": {"Ge–S": 3}}, "neighbours_Å": "S 2.29, S 2.30, S 2.38, S 2.63, S 2.67, S 2.71", "guest's_Bader_charge_e": 2.09, "cell's_moment_μB": 0, "film's_strain_energy_eV": 5.59, "atoms_within_3.6_Å_of_the_guest_xyz": "S 1.81 -0.43 1.33; S 1.06 -0.70 -1.92; S 0.46 2.32 -0.29; S -1.32 -1.22 1.92; S -1.72 -1.76 -1.03; S -2.46 1.07 0.35; Ge 2.50 -1.79 -0.46; Ge -1.61 3.07 -0.31"}, "highest_top": {"distance_from_the_lowest_site_Å": 7.9, "film's_bonds_changed_since_then": {"broken": {"Ge–S": 3}, "made": {"Ge–S": 3}}, "neighbours_Å": "S 2.30, S 2.53, S 2.57, S 2.58, S 2.72, S 2.78, S 3.24", "guest's_Bader_charge_e": 2.06, "cell's_moment_μB": 0, "lowest_empty_level": {"share_on_the_guest": 0.4}, "film's_strain_energy_eV": 5.77, "atoms_within_3.6_Å_of_the_guest_xyz": "S -0.68 -1.37 1.71; S 1.22 1.34 1.76; S -1.75 0.54 -1.80; S 1.00 2.00 -1.28; S 2.12 -1.04 -1.36; S -1.83 1.60 1.35; S -1.01 -2.80 -1.29; Ge 3.14 1.05 -1.21; Ge 1.23 3.28 0.58"}, "hops": [{"top_eV": 2.47, "top_is": "the highest point of a pull or a band, as no saddle converged", "neighbours_at_the_top_Å": "S 2.25, S 2.27, S 2.33, S 2.42, Ge 2.81, Ge 2.91", "next_site_eV": 1.03, "neighbours_there_Å": "S 2.15, S 2.43, S 2.46, S 2.55, S 2.71, S 2.75, Ge 3.00", "guest_moves_Å": 2.1, "film's_largest_move_Å": 4.1, "lesser_sites_passed": 4}, {"top_eV": 2.73, "neighbours_at_the_top_Å": "S 2.26, S 2.27, S 2.34, Ge 2.77, S 2.79", "next_site_eV": 0.48, "neighbours_there_Å": "S 2.28, S 2.28, S 2.38, S 2.47, S 2.63, Ge 2.84", "guest_moves_Å": 3.5, "film's_largest_move_Å": 1.8, "lesser_sites_passed": 5}, {"top_eV": 2.89, "neighbours_at_the_top_Å": "S 2.19, S 2.24, S 2.46, Ge 2.61, S 2.85", "next_site_eV": 2.04, "neighbours_there_Å": "S 2.15, S 2.52, Ge 2.56, S 2.63, S 2.67, S 2.70, S 2.85", "guest_moves_Å": 3.9, "film's_largest_move_Å": 2.4, "lesser_sites_passed": 3}, {"top_eV": 3.04, "neighbours_at_the_top_Å": "S 2.22, S 2.27, S 2.41, S 2.51", "next_site_eV": 1.24, "neighbours_there_Å": "S 2.24, S 2.32, S 2.36, S 2.57, S 2.59", "guest_moves_Å": 2.1, "film's_largest_move_Å": 1.9, "lesser_sites_passed": 5}, {"top_eV": 3.69, "top_is": "the highest point of a pull or a band, as no saddle converged", "neighbours_at_the_top_Å": "S 2.30, S 2.53, S 2.57, S 2.58, S 2.72, S 2.78, S 3.24", "next_site_eV": 1.52, "neighbours_there_Å": "S 2.30, S 2.31, S 2.35, S 2.54, S 2.56", "guest_moves_Å": 2.4, "film's_largest_move_Å": 1.6, "lesser_sites_passed": 1}, {"top_eV": 2.93, "neighbours_at_the_top_Å": "S 2.29, S 2.29, S 2.38, S 2.49, Ge 2.73", "next_site_eV": 2.91, "neighbours_there_Å": "S 2.25, S 2.30, S 2.38, S 2.44, Ge 2.71", "guest_moves_Å": 1.8, "film's_largest_move_Å": 1.2, "lesser_sites_passed": 1}], "film's_bonds_changed_at_the_end": {"broken": {"Ge–S": 5}, "made": {"Ge–S": 5}}, "lasting_change_in_the_film_eV": -1.5}}}, "doubts": ["Some of these results are doubtful; see the notes after them."], "notes_on_the_results": {"doubts": ["At the lowest site in cell 1, the guest binds to or undoes a flaw of the cell's own (Ge with 2 bonds), which may hold some of the charge, and may be rarer in a real film.", "In cell 1 a clearly lower chain also goes 10 Å, but was followed only as far as a shallow site, so the barrier may be too high.", "The highest top in cell 2 is the highest point of a pull or a band, as no saddle converged, so it's rough.", "At the lowest site in cell 2, the guest binds to or undoes a flaw of the cell's own (Ge with 3 bonds), which may hold some of the charge, and may be rarer in a real film.", "The search in cell 2 was still finding lower chains or sites near its end."]}, "run_times": ["further relaxations at one charge, in r²SCAN at the searches' cutoff, in our DFT code, 2 runs (103 atoms): 132 to 134 s each on one H100.", "a stretch of the search for hops, in r²SCAN at the searches' cutoff, in our DFT code, 6 runs (103 atoms): 457 to 3,438 s each on one H100.", "searches for saddles and their ends with a learned potential, and not DFT, 4 runs (103 atoms): 873 to 958 s each on one shared H100.", "bands that could complete a lower chain, in r²SCAN at the searches' cutoff, in our DFT code, 3 runs (103 atoms): 16 to 71 s each on one H100.", "single points in r²SCAN, with the search for lower states, in our DFT code, 8 runs (102 to 103 atoms): 266 to 2,822 s each on 8 vCPUs (AMD EPYC 9755).", "single points in r²SCAN, then r²SCAN+rVV10, then PBEsol, with the search for lower states, in our DFT code, 4 runs (103 atoms): 343 to 610 s each on 8 vCPUs (AMD EPYC 9755).", "single points in HSE06, then DD-PBE0, with the search for lower states, in our DFT code, 4 runs (103 atoms): 39 to 54 s each on one H100.", "relaxations of the film with the guest taken out, in r²SCAN at the searches' cutoff, in our DFT code, 2 runs (102 atoms): 801 to 1,083 s each on 4 vCPUs (AMD EPYC 9755)."]}